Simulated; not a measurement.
{"formula": "Sr3Fe2VO9", "space_group": "P-3m1", "property": "orbital make-up of the electronic states", "method": {"name": "r²SCAN+U (U = 2.5 eV on Fe and 1 eV on V), with Löwdin's projections of the states", "program": "our DFT code", "known_error": "In our tests on eleven compounds of Cr to Ni, VASP's U, which acts on other orbitals than our DFT code's, gave the d states 1 to 9 points more of the valence edge, in one made the lowest empty state another band's, and moved the d states' centre up by up to 0.4 eV and the anion's p down by up to 0.6 in the five where those were compared, while another choice of orbitals often changes a share by 10 to 60% of itself."}, "notes": ["Our DFT code projects the states on free atoms' orbitals, made orthogonal by Löwdin's method, and our own script averages over energy, so counts and shares are approximate.", "A shell's centre is the mean energy of the middle 80% of its filled states, over all its element's atoms, and its marks are the means around their 10% and 90% points. Its count includes its share of the bonds, so a formally empty shell has one too.", "What a shell has below the lowest energy that is counted, as in the 2s bands of N, O and F, is left out, so its count can be short.", "Energies are from the Fermi level, and states are counted down to −12 eV. A shell may have gaps between its marks, so its centre is a mean and needn't be a level. Weight in a distant band can pull a mark far out, and the centre too.", "The U lowers the filled states of the shell that it acts on and raises the empty ones, so these figures depend on its size.", "Densities of states are of both spins, and are converged to about 5%, except beside narrow peaks and in dips. Those at the Fermi level are averaged over about 0.1 eV, so beside a steep edge they take in its tail.", "The rest of the states lies in shells that aren't named, such as most elements' outer s, or in no orbital, as between the atoms. Most metals' empty p shells aren't projected on, so their neighbours' counts and shares take in part of that weight.", "The empty d shell of Sr is projected on for the shares, and not for the counts.", "The d shell of Sr is wide enough to take in part of the neighbours' states, so its weight at the Fermi level can be too high.", "The remaining notes are on the crystal's structure and ground state.", "r²SCAN+U can choose the wrong magnetic order, or give one to a crystal that really has none."], "caution": "The crystal's structure or ground state is in some doubt; see the notes after the results.", "structure": {"cell": {"a": 5.469, "c": 6.717}, "sites": [["Sr", "1a", 0, 0, 0], ["Sr", "2d", "1/3", "2/3", 0.3312], ["Fe", "2d", "1/3", "2/3", 0.8363], ["V", "1b", 0, 0, 0.5], ["O", "3e", 0.5, 0, 0], ["O", "6i", 0.1624, 0.8376, 0.6606]], "relaxed_in": "r²SCAN+U (U = 2.5 eV on Fe and 1 eV on V)", "starting_structure": "a calculated one from the Alexandria database"}, "values": {"filled_shells": {"Fe 3d": {"electrons_per_atom": 5.6, "centre_eV": -6.14, "lower_mark_eV": -7.5, "upper_mark_eV": -2.3}, "V 3d": {"electrons_per_atom": 2.8, "centre_eV": -4.5, "lower_mark_eV": -5.9, "upper_mark_eV": -2.5}, "O 2p": {"electrons_per_atom": 5.1, "centre_eV": -2.95, "lower_mark_eV": -5.5, "upper_mark_eV": -1.1}}, "states_at_the_fermi_level_per_eV_per_atom": 0.081, "mean_states_per_eV_per_atom_in_ranges_from_the_fermi_level": {"−1.5 to 0 eV": 0.43, "−0.3 to 0 eV": 0.091, "0 to 0.3 eV": 0.076, "0 to 1.5 eV": 0.13}, "shares_at_the_fermi_level_percent": {"O 2p": 68, "Fe 3d": 23, "V 3d": 3, "the rest": 6}, "states_at_the_fermi_level_per_eV_per_atom_of_its_element": {"Sr 4d": 0.001, "Fe 3d": 0.14, "V 3d": 0.037, "O 2p": 0.092}}, "ground_state": {"method": "r²SCAN+U", "program": "our DFT code", "energy_above_hull_meV_per_atom": 53, "magnetic_order": "antiferromagnetic"}, "notes_on_the_results": {"notes": ["Within 1.5 eV of the Fermi level the density of states, per eV and atom and averaged over about 0.1 eV, is highest (0.97) at the lower end of that range. Within 1.5 eV of the Fermi level it is lowest (0.032) at +0.85 eV.", "The remaining notes are on the crystal's structure and ground state.", "In its magnetic order, a distortion strains the crystal by up to 0.8% and shifts atoms by up to 0.06 Å, which is averaged out in the structure that is given.", "The electrons with a U may settle in several states, and this is the lowest that a search found in this cell.", "The crystal comes out as a metal with its U, which suits insulators: a U favours moments, and an order of charges or orbitals that would open a gap can be missed."]}, "run_times": {"this_property": ["Our DFT code, r²SCAN+U single point with density of states, 2 runs (60 atoms, 7×7×7 k-mesh, 13×13×13 k-mesh for the density of states, spin-polarised): 23 to 24 min each on 32 vCPUs (AMD EPYC).", "Of these, the runs added for the analysis of the shells (methods run: r²SCAN+U) used 13 vCPU-hours.", "Of these, the runs added for the analysis of the Fermi level (methods run: r²SCAN+U) used 12 vCPU-hours.", "A calculation may also rest on runs that weren't added for it."]}}